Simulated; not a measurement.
{"formula": "Ba4PbSe5", "space_group": "I4", "property": "refractive index and optical absorption", "method": {"name": "r²SCAN+rVV10 by independent particles, moved to HSE06's gap, without excitons, local fields, phonons or spin–orbit coupling", "program": "dft", "known_error": "In our tests on 54 crystals with direct gaps over 1.2 eV, it missed the refractive index measured below the gap by 3% on average, while Abbe numbers were about a quarter too high, and absorption near the edge was often only half the measured."}, "notes": ["If p, d or f levels of Pb form a band edge, spin–orbit coupling mixes them, which can brighten a weak or forbidden transition, though not one that parity forbids.", "The onsets share the error of HSE06's gap. In our tests on 56 compounds of Tl, Pb or Bi, HSE06 without spin–orbit coupling missed the measured gap by 0.5 eV on average, and was usually too wide.", "Coordinates of k are in the reciprocal axes of the conventional cell.", "The remaining notes are on the crystal's structure and ground state.", "The gap in r²SCAN+rVV10 is typically 20 to 30% too narrow, by our tests.", "With spin–orbit coupling a gap in r²SCAN+rVV10 is usually too narrow, so it needn't be nearer the real one than the gap without."], "caution": "Some of these results are doubtful; see the notes after them.", "values": {"refractive_index_at_long_wavelengths": 2.38, "electronic_permittivity": 5.67, "refractive_index_at_589_nm": 2.56, "refractive_index_at_589_nm_by_polarisation": {"across c": 2.54, "along c": 2.6}, "birefringence_at_long_wavelengths": 0.015, "birefringence_at_589_nm": 0.053, "abbe_number": 9.3, "onset_of_direct_absorption_at_1_per_μm_eV": 3.22, "onset_above_band_gap_eV": 0.29, "onset_of_direct_absorption_at_10_per_μm_eV": 3.26, "direct_absorption_at_589_nm_per_μm": 0, "efficiency_of_an_ideal_solar_cell_0.5_μm_thick_by_direct_absorption_percent": 2.6}, "structure": {"cell": {"a": 10.306, "c": 6.564}, "sites": [["Ba", "8c", 0.0999, 0.2988, 0], ["Pb", "2a", 0, 0, 0.4761], ["Se", "2a", 0, 0, 0.0365], ["Se", "8c", 0.0973, 0.2936, 0.4992]], "relaxed_in": "r²SCAN+rVV10", "starting_structure": "a calculated one from the Alexandria database"}, "ground_state": {"method": "r²SCAN+rVV10", "program": "dft", "energy_above_hull_meV_per_atom": 10, "magnetic_order": "none"}, "notes_on_the_results": {"notes": ["Every transition is moved up by 0.45 eV, which makes the least direct gap 3.11 eV, as in HSE06. The band gap in HSE06 is 2.93 eV, and without phonons nothing is absorbed between the two.", "The transition across r²SCAN+rVV10's least direct gap, at the zone-boundary point k = (0.5, 0.5, 0), is forbidden or nearly so: its Kane energy 2|p|²/m is under 0.01 eV. The first transition at that point whose mean Kane energy is 1 eV or more lies 0.30 eV higher.", "The polarisations' onsets lie close together: their spread, from where one reaches 1 per μm to where all do, is 0.02 eV.", "Up to 10 eV, the mean ε₂, smoothed by 0.1 eV, has peaks of 14 at 4.6 eV and 6.2 at 6.7 eV.", "Sunlight (AM1.5G) offers 2.3 mA/cm² above the band gap of 2.93 eV, of which a film 500 nm thick on a mirror, with no reflection at its front, absorbs 1.1 by direct transitions. With only the radiative loss of a perfect absorber with that gap, a film's efficiency would be 2.6%.", "Spin–orbit coupling, which is left out, narrows the least direct gap by 0.39 eV, and may move the onsets by as much. The Abbe number would be lower, with the edge so near to blue light. A solar cell's efficiency could be far from this one."]}, "run_times": {"this_property": ["HSE06 single point with band energies (10 atoms, 45 k-points, bands at 7 k-points): 33 s on 16 vCPUs (AMD EPYC).", "r²SCAN+rVV10 single point with independent-particle optics (10 atoms, 45 k-points, 147 bands, k·p interpolation between the k-points): 93 s on 4 vCPUs (Intel Xeon).", "r²SCAN+rVV10 single point with independent-particle optics (10 atoms, 45 k-points, 1 k-point for the optics, 45 empty bands): 54 s on 4 vCPUs (Intel Xeon).", "Together these used 19 vCPU-minutes."]}}